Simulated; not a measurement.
{"formula": "K2SeBr6", "space_group": "P4/mnc", "property": "point defect", "of": {"defect": "O on Br's site", "site": ["Br", "4e", 0, 0, 0.2403]}, "method": {"name": "r²SCAN+rVV10 supercell at one k-point, searched from several starting structures in PBEsol, corrected for its size, and set against HSE06's band edges", "program": "VASP 6.6.1, with our DFT code for the band edges and the permittivity, and pydefect 0.10.1 for the correction", "known_error": "Twenty-four acceptors' levels were 0.26 eV from measured ones on average, and mostly too deep, and localised holes were up to 0.8 eV too deep; formation energies were 0.5 eV off for Schottky and Frenkel pairs, nearly all in halides, and a like calculation of neutral oxygen vacancies was 0.8 eV off."}, "notes": ["Charges from +1 to −1 were calculated, in a supercell of 54 atoms whose images lie 10.1 Å apart. There, at one mean-value k-point, away from Γ, VASP relaxed twelve defect structures with PBEsol, and then, with r²SCAN+rVV10, the best at each charge that the defect held. A relaxation stops, often at its first step in the second functional, once it is predicted to gain under 4 meV more in the first or 8 meV in the second, and that gain is counted. One that runs out of steps may have up to 50 meV left. The size correction (after Kumagai and Oba) uses a static permittivity of 7.9 to 10.6 by axis. Of two sites it is on the one that is lowest at a charge of −1, by 0.00 eV in PBEsol. Its other charges were started only there, and on another site its levels may differ.", "The remaining notes are on the crystal's structure and ground state.", "The gap of a halide in r²SCAN+rVV10 is typically 25 to 35% too narrow, by our tests."], "caution": "Some of these results are doubtful; see the notes after them.", "structure": {"cell": {"a": 7.163, "c": 10.763}, "sites": [["K", "4d", 0, 0.5, 0.25], ["Se", "2a", 0, 0, 0], ["Br", "4e", 0, 0, 0.2403], ["Br", "8h", 0.2053, 0.2957, 0]], "relaxed_in": "r²SCAN+rVV10", "starting_structure": "a calculated one from the Materials Cloud three-dimensional crystals database, as copied in the data set Massive Atomic Diversity"}, "values": {"host_band_gap_eV": 2.48, "stable_charges": [1, 0, -1], "transition_levels": [{"charges": "+1/0", "above_valence_band_eV": null, "below_conduction_band_eV": null}, {"charges": "0/-1", "above_valence_band_eV": 1.17, "below_conduction_band_eV": 1.3, "kind": "hole localised at the defect"}], "formation_energy_with_fermi_level_at_valence_band_top_eV": {"+1": 0.47, "0": 0.7, "-1": 1.87}, "formation_energy_with_fermi_level_in_mid_gap_eV": 0.63, "growth_for_these_energies": {"chemical_potentials_from_elements_at_0_K_eV": {"O": -1.13, "Br": -0.3}, "in_equilibrium_with": ["elemental Se", "solid KBr from the Materials Project", "solid SeO₂ from the Materials Project"]}, "unpaired_electrons": {"+1": 0, "0": 1, "-1": 0}, "capture_of_a_carrier": {"charge_before": 0, "captures": "electron", "zero_phonon_line_eV": 1.3, "relaxation_energy_eV": 0.94, "mean_phonon_energy_meV": 19, "huang_rhys_factor": null, "classical_barrier_to_nonradiative_capture_eV": 0.04, "emission_peak_if_radiative_eV": null, "emission_width_at_300_K_eV": null}}, "ground_state": {"method": "r²SCAN+rVV10", "program": "our DFT code", "energy_above_hull_meV_per_atom": 0, "magnetic_order": "none"}, "notes_on_the_results": {"notes": ["Aligned by the mean electrostatic potential, HSE06's valence-band top lies 0.24 eV below r²SCAN+rVV10's, and its conduction-band bottom 0.23 eV above r²SCAN+rVV10's, whose gap is 2.01 eV with the supercell's settings. Unless it is said below, a deep level stays put while those edges move, so its depth changes by that edge's shift.", "The level (+1/0) isn't settled, since if the localised hole comes out too deep, it comes out too near the valence band. The crossing (+1/−1) doesn't depend on that, and lies 0.70 eV above the valence-band top. At the level (0/−1) the hole is localised on a pair of Br that were 3.84 Å apart. Its energy is taken from the orbital that it empties, in the distorted cell with that orbital filled, since r²SCAN would spread it out, and moves with the valence-band top from r²SCAN to HSE06.", "At a charge of −1, it has 1 Se at 1.67 Å and 2 K at 3.01 to 3.03 Å, where Br had 1 Se at 2.59 Å and 4 K at 3.58 Å (of which 2 K are now 3.85 to 3.96 Å away), and lies 0.5 Å off the site. At a charge of +1, it has 1 Se at 1.72 Å and 2 K at 2.98 to 3.23 Å, where Br had 1 Se at 2.59 Å and 4 K at 3.58 Å (of which 2 K are now 5.50 to 5.81 Å away), and lies 2.5 Å off the site, and one Br atom has moved 3.1 Å towards the defect's site, and two Br have formed a bond of 2.47 Å. At a charge of 0 the defect has the localised hole. It is shared by two Br, which close from 3.84 to 3.08 Å and hold 60% and 30% of its orbital.", "By these energies the crystal can't form from Br₂ at 1000 K and 1 bar (−1.08 eV for Br), so the growth that needs the least of that gas is taken, whether or not it is the best.", "At a charge of 0 the defect can capture an electron from the conduction-band bottom, which frees 1.30 eV. The atoms then move, by 15.5 amu^½ Å in mass-weighted distance, and give 0.94 eV to phonons, so the emission peaks at 0.36 eV. Of that relaxation, 0.25 eV is the correction for the cell's size, mostly for the ions' polarisation beyond it. The motion and its forces are only those within the cell. By the forces that set off that motion, the phonons' mean energy is 19 meV, and so the Huang–Rhys factor is 49. That makes the band 0.32 eV wide at half its height in the cold, and 0.53 eV at 300 K. The two states' parabolas cross 0.04 eV up, which is the classical barrier to capture without light. Any error in HSE06's gap passes into these energies. Stiff modes rule the phonons' mean energy, and far softer ones the atoms' motion, so that Huang–Rhys factor can't be trusted. By these energies so much of what the capture frees goes to phonons that it would hardly give light, so its peak and width are only for information. The electron is taken from its band's edge, though by this method it first traps itself in this crystal, by 0.50 eV, which would lower the zero-phonon line by as much. In our tests in GaN, this method's emission peaks were 0.15 to 0.9 eV too low.", "At a charge of +1, 0 and −1 at least one starting structure didn't settle, or rearranged the whole cell, and is left out.", "By this method a hole also traps itself in the perfect crystal, by 0.42 eV, so no more than the rest of its depth binds it to the defect.", "These numbers aren't settled, and are only for information. Counted from the valence-band top, the runs put the level (+1/0) at 0.22 eV.", "With the Fermi level less than 0.61 eV below the conduction-band bottom its energy is below zero, so it would form until it had pushed the Fermi level back.", "At a charge of +1 it has moved so far that it is really an interstitial beside a vacancy. Only the nearest neighbours are listed, so longer bonds may be left out. HSE06 often makes so wide a gap too narrow, by a few tenths of an eV or, in the widest, by over 2 eV, so levels may lie further from one edge or both than is given, and one just inside the true gap may be missed. The edges' error also passes into the formation energies of charged states, and of those with a shallow or localised carrier.", "Another form of this crystal is 2 meV per atom lower, so this one may be unstable to a distortion that this supercell can't hold."]}, "run_times": {"this_property": ["Our DFT code, r²SCAN single point, 2 runs (18 atoms): 12 s (36 k-points) and 15 s (72 k-points) on 4 vCPUs (AMD EPYC).", "Our DFT code, r²SCAN single point with band energies (18 atoms, 36 k-points, bands at 30 k-points): 11 s on 16 vCPUs (AMD EPYC).", "Our DFT code, r²SCAN single point with band energies (18 atoms, 36 k-points, bands at 13 k-points): 17 s on 4 vCPUs (AMD EPYC).", "Our DFT code, HSE06 single point (18 atoms, 32 k-points): 50 s on 32 vCPUs (Intel Xeon).", "Our DFT code, r²SCAN single point with band energies (18 atoms, 32 k-points, bands at 4 k-points): 13 s on 4 vCPUs (Intel Xeon).", "Our DFT code, r²SCAN DFPT Γ-point phonons, permittivity and Born charges with their ground state (18 atoms, 36 k-points, further k-points of its own for the field's response): 88 s on 16 vCPUs (Intel Xeon).", "pydefect, finite-size charge corrections, 24 runs: 2 to 5 s each on 4 vCPUs (AMD EPYC), summing to 72 s.", "Its runs, timed or not, include those on the perfect crystal, and any on an element, but not those behind its hull of competing phases."]}}